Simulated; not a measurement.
{"formula": "Ca2MgAs2", "space_group": "Cmc2_1", "property": "point defect", "of": {"defect": "interstitial H"}, "method": {"name": "DD-RSH-CAM supercell at one k-point, with the atoms held where r²SCAN+rVV10 left them after a search in PBEsol, and corrected for its size", "program": "VASP 6.6.1, with our DFT code for the band gap and the permittivities, and pydefect 0.10.1 for the correction", "known_error": "Hydrogen's levels were 0.13 eV from measured ones on average in eight semiconductors."}, "notes": ["Charges from +1 to −1 were calculated, in a supercell of 50 atoms whose images lie 11.0 Å apart. There, at one mean-value k-point, away from Γ, VASP relaxed twelve defect structures with PBEsol, and then, with r²SCAN+rVV10, the best at each charge that the defect held. A relaxation stops, often at its first step in the second functional, once it is predicted to gain under 4 meV more in the first or 8 meV in the second, and that gain is counted. One that runs out of steps may have up to 50 meV left. The size correction (after Kumagai and Oba) uses a static permittivity of 14.3 to 15.1 by axis.", "VASP then ran DD-RSH-CAM on four of the defect's structures and on the perfect cell, with the atoms held. Those are the states that were stable in r²SCAN or might become so, and the hybrid hasn't tested any other charge. The valence-band top is the perfect cell's highest level, moved by r²SCAN's step from its k-point to the true top, and the gap of 2.1 eV is DD-RSH-CAM's by our DFT code. DD-RSH-CAM's share of exact exchange falls from 100% at short range to 13% at long range, which is the inverse of the crystal's electronic permittivity, and is half way between at 0.4 Å.", "Only its likeliest places were calculated, so a lower one may have been missed. Only the nearest neighbours are listed, so longer bonds may be left out.", "The remaining notes are on the crystal's structure and ground state.", "The gap in r²SCAN+rVV10 is typically 20 to 30% too narrow, by our tests."], "values": {"host_band_gap_eV": 2.09, "stable_charges": [1, -1], "transition_levels": [{"charges": "+1/-1", "above_valence_band_eV": 1.07, "below_conduction_band_eV": 1.02}]}, "structure": {"cell": {"a": 4.284, "b": 16.198, "c": 7.205}, "sites": [["Ca", "4a", 0, 0.0345, 0], ["Ca", "4a", 0, 0.2013, 0.3364], ["Mg", "4a", 0, 0.4022, 0.157], ["As", "4a", 0, 0.1767, 0.7513], ["As", "4a", 0, 0.4383, 0.7918]], "relaxed_in": "r²SCAN+rVV10", "starting_structure": "a calculated one, made by putting other elements into a structure from the Materials Project or the Crystallography Open Database and relaxing it with the learned potential PET-OMat"}, "ground_state": {"method": "r²SCAN+rVV10", "program": "our DFT code", "energy_above_hull_meV_per_atom": 0, "magnetic_order": "none"}, "notes_on_the_results": {"notes": ["As the Fermi level rises through the gap, the defect's charge goes from +1 to −1. (+1/−1) lies 1.07 eV above the valence-band top and 1.02 eV below the conduction-band bottom. It takes more than one electron at once (negative U), and there the charge 0 lies 0.61 eV higher.", "Counting from the valence-band top, the study from r²SCAN+rVV10's energies, in HSE06's gap of 1.9 eV, has (+1/−1) at 0.84 eV. That puts (+1/−1) 1.06 eV below HSE06's conduction-band bottom.", "At a charge of +1, it has 1 As at 1.56 Å. At a charge of −1, it has 1 Mg at 2.04 Å and 3 Ca at 2.25 to 2.39 Å."]}, "run_times": {"this_property": ["Our DFT code, r²SCAN DFPT permittivity and Born charges with their ground state (10 atoms, 60 k-points, further k-points of its own for the field's response): 27 s on 16 vCPUs (AMD EPYC).", "Our DFT code, RPA@r²SCAN dielectric matrix at one q-point with its ground state (10 atoms, 4 k-points, 1,043 empty bands, 150 eV screening cutoff): 26 s on 16 vCPUs (AMD EPYC).", "Our DFT code, DD-RSH-CAM single point (10 atoms, 48 k-points): 48 s on 16 vCPUs (AMD EPYC).", "Our DFT code, DD-RSH-CAM's screened stand-in single point with band energies (10 atoms, 48 k-points, bands at 2 k-points): 56 s on 16 vCPUs (AMD EPYC).", "Our DFT code, r²SCAN single point, 2 runs (10 atoms): 10 s (48 k-points) and 23 s (162 k-points) on 4 vCPUs (AMD EPYC).", "Our DFT code, r²SCAN single point with band energies, 4 runs (10 atoms, 48 k-points): from 9 s (bands at 7 k-points) to 32 s (bands at 67 k-points) on 4 vCPUs (AMD EPYC), summing to 66 s.", "Our DFT code, HSE06 single point with band energies (10 atoms, 48 k-points, bands at 2 k-points): 75 s on 16 vCPUs (AMD EPYC).", "Our DFT code, r²SCAN single point with band energies (10 atoms, 80 k-points, bands at 4 k-points): 14 s on 4 vCPUs (AMD EPYC).", "Our DFT code, r²SCAN DFPT Γ-point phonons, permittivity and Born charges with their ground state (10 atoms, 60 k-points, further k-points of its own for the field's response): 41 s on 16 vCPUs (AMD EPYC).", "pydefect, finite-size charge corrections, 20 runs: 2 to 3 s each on 4 vCPUs, summing to 47 s.", "Its runs, timed or not, include those on the perfect crystal, and the semilocal search for the defect's structures."]}}